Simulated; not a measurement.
{"formula": "ScTiNi2H6", "space_group": "Amm2", "property": "electric field gradients and quadrupole couplings", "method": {"name": "r²SCAN", "program": "our DFT code", "known_error": "In our tests on 74 crystals, 83 quadrupole couplings of various elements lay typically 10% from the measured ones, and within 25% four times in five, though small ones can be far off."}, "notes": ["The gradients are for atoms at rest. Vzz is the tensor's principal value of largest size. A coupling is the size of eQVzz/h, for the isotope's tabulated quadrupole moment Q (Stone, IAEA, INDC(NDS)-0833, 2021). A site's number counts its element's sites in the structure's order.", "Our tests had no ²H."], "caution": "Some of these results are doubtful; see the notes after them.", "values": {"sites": {"Sc": {"Vzz_1e21_V_per_m2": -1.78, "asymmetry": 0.5, "Vzz_axis": "along b", "isotope": "45Sc", "quadrupole_coupling_size_MHz": 9.49, "highest_NQR_line_MHz": 1.98}, "Ti": {"Vzz_1e21_V_per_m2": 1.4, "asymmetry": 0.52, "isotope": "49Ti", "quadrupole_coupling_size_MHz": 8.35, "highest_NQR_line_MHz": 1.74}, "Ni1": {"Vzz_1e21_V_per_m2": 2.7, "asymmetry": 0.7, "isotope": "61Ni", "quadrupole_coupling_size_MHz": 10.6, "highest_NQR_line_MHz": 5.71}, "Ni2": {"Vzz_1e21_V_per_m2": 2.98, "asymmetry": 0.93, "isotope": "61Ni", "quadrupole_coupling_size_MHz": 11.7, "highest_NQR_line_MHz": 6.62}, "H1": {"Vzz_1e21_V_per_m2": 0.72, "asymmetry": 0.03, "isotope": "2H", "quadrupole_coupling_size_MHz": 0.05, "highest_NQR_line_MHz": 0.038}, "H2": {"Vzz_1e21_V_per_m2": 0.6, "asymmetry": 0.27, "isotope": "2H", "quadrupole_coupling_size_MHz": 0.042, "highest_NQR_line_MHz": 0.034}, "H3": {"Vzz_1e21_V_per_m2": -0.18, "asymmetry": 0.93, "isotope": "2H", "quadrupole_coupling_size_MHz": 0.013, "highest_NQR_line_MHz": 0.013}, "H4": {"Vzz_1e21_V_per_m2": -0.25, "asymmetry": 0.84, "isotope": "2H", "quadrupole_coupling_size_MHz": 0.017, "highest_NQR_line_MHz": 0.016}}}, "structure": {"cell": {"a": 4.248, "b": 3.333, "c": 10.249}, "sites": [["Sc", "2a", 0, 0, 0], ["Ti", "2b", 0.5, 0, 0.2819], ["Ni", "2a", 0, 0, 0.7146], ["Ni", "2b", 0.5, 0, 0.5711], ["H", "2a", 0, 0, 0.2154], ["H", "2b", 0.5, 0, 0.0834], ["H", "4c", 0.2635, 0, 0.4468], ["H", "4c", 0.2727, 0, 0.8222]], "relaxed_in": "r²SCAN", "starting_structure": "a calculated one, made by putting other elements into a structure from the Materials Project or the Crystallography Open Database and relaxing it with the learned potential PET-OMat"}, "ground_state": {"method": "r²SCAN", "program": "our DFT code", "energy_above_hull_meV_per_atom": 12, "magnetic_order": "none"}, "notes_on_the_results": {"notes": ["The gradient at Ni1 and Ni2 is less sure than the known error says. In our repeats of gradients over 0.3 × 10²¹ V/m² that passed our other checks, our DFT code's and VASP's sizes differed by over a quarter at 17 of 48 sites of Ni and 12 of 44 of Ir, against 4% of all others.", "At Ti, Ni1, Ni2, H1, H2, H3 and H4, a coarser mesh of k-points may change the gradient by up to a quarter, or by 0.04 × 10²¹ V/m² where it is small.", "Where the asymmetry is near 1, Vzz's sign and axis say little."]}, "run_times": {"this_property": ["Our DFT code, r²SCAN single point with electric field gradients, 2 runs (10 atoms): 21 s (2,700 k-points) and 43 s (5,616 k-points) on 16 vCPUs (Intel Xeon)."]}}